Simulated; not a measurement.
{"formula": "MgTi", "space_group": "Cmme", "property": "plasma frequency and Fermi velocity", "method": {"name": "r²SCAN", "program": "The DFT code and BoltzTraP2 26.3.1", "known_error": "In our tests on 28 metals, its plasma frequencies missed the measured ones by 13% in the median and were mostly too high, most of all in the magnets Fe and FeSn, at 1.7 and 2.6 times the measured."}, "notes": ["BoltzTraP2 interpolated the bands from 1092 irreducible k-points. The sums over the Fermi surface are at 300 K, without spin–orbit coupling. The plasma frequency is Drude's, unscreened. All electrons are taken to have one mean free path λ, which isn't calculated. Correlations that make electrons heavier are left out."], "caution": "The crystal's structure or ground state is in some doubt; see the notes after the results.", "values": {"plasma_frequency_eV": 3.47, "rms_fermi_velocity_1e5_m_per_s": 4.31, "resistivity_times_mean_free_path_1e-16_ohm_m2": 20.9, "lowest_plasma_frequency_eV": 2.56, "highest_plasma_frequency_eV": 3.94, "resistivity_times_mean_free_path_along_best_axis_1e-16_ohm_m2": 15.4, "resistivity_times_mean_free_path_along_worst_axis_1e-16_ohm_m2": 46.4}, "structure": {"cell": {"a": 4.03, "b": 4.128, "c": 9.349}, "sites": [["Mg", "4g", 0, 0.25, 0.1343], ["Ti", "4g", 0, 0.25, 0.6036]], "relaxed_in": "r²SCAN", "starting_structure": "a calculated one from the Alexandria database"}, "ground_state": {"method": "r²SCAN", "program": "dft", "energy_above_hull_meV_per_atom": 28, "magnetic_order": "none"}, "notes_on_the_results": {"notes": ["The plasma frequency is 3.94 eV along b, 3.74 along a and 2.56 along c, with a root mean square of 3.47. On their own k-mesh, these sums have 0.48 states per eV and atom at the Fermi level.", "The resistivity times λ is 15.4 × 10⁻¹⁶ Ω m² along b, 17.5 along a and 46.4 along c, with a harmonic mean of 20.9.", "The remaining notes are on the crystal's structure and ground state.", "Learned potentials relaxed some other structures of this formula and put them higher, and DFT didn't calculate them, so one may still be lower."]}, "run_times": {"this_property": ["r²SCAN single point with band energies, 4 runs (4 atoms, 588 k-points): from 10 s (bands at 182 k-points) to 14 s (bands at 320 k-points) on 4 vCPUs (AMD EPYC), summing to 49 s.", "r²SCAN single point with band energies (4 atoms, 588 k-points, bands at 1,092 k-points): 9 s on 16 vCPUs (AMD EPYC).", "BoltzTraP2, band interpolation and Boltzmann transport, 3 runs (4 atoms, 4 bands): from 5 s (435 irreducible k-points) to 10 s (1,092 irreducible k-points) on 4 vCPUs (AMD EPYC), summing to 21 s.", "Together these used 7.1 vCPU-minutes."]}}